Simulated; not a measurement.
{"formula": "ZnGeO3", "space_group": "R-3", "property": "band gap's change with temperature", "method": {"name": "the non-adiabatic theory of Allen, Heine and Cardona, with r²SCAN's electrons and harmonic phonons from displaced atoms in a supercell, and a learned potential's thermal expansion", "program": "VASP 6.6.1, with our DFT code for the Born charges, the electronic permittivity and the expansion's effect on the gap; UPET 0.3.1 for the learned potentials; phonopy 4.13.0 to test the phonons; and our own scripts for the force constants, the longest polar waves, Fröhlich's estimate and the expansion", "known_error": "In our tests on tetrahedral group IV, III–V and II–VI semiconductors, 12 slopes near 300 K were typically 12% off measurement, mostly too gentle, and 15 zero-point shifts 40% off (most against the values in Miglio et al., arXiv:2011.12765), mostly too large in size, but other crystals may err far more: in LiH the method missed nearly all of the gap's measured fall from 0 to 300 K."}, "notes": ["Each shift, and each change of the cell, is from the static crystal, whose atoms are at rest. A band edge's shift is positive upward in energy. The edges' wave vectors are the ground state's, and a real or warm crystal may order its valleys otherwise. Excitons, spin–orbit coupling and the phonons' anharmonicity are left out.", "The thermal expansion is by the quasi-harmonic approximation to first order, in the learned potential PET-OMAD, on a structure that the potential relaxed and DFT didn't. Its strains are put on the cell that is given, and DFT gives their effect on the gap.", "Such potentials' expansions are typically 10 to 20% off measurement, and sometimes far more, and they often err on which axis expands more.", "The phonons were calculated in one supercell, of 80 atoms and with one wave vector for its electrons, and interpolated to a mesh of 16×16×16, with a correction for longer polar waves.", "A broadening of the levels by 20 meV leaves the polar phonons' part of the slope unsure by about 20%, and usually too steep.", "Fröhlich's binding, αħω, is what the field of the polar phonons alone would give a carrier at its band edge, and is only for comparison. Its mass is the square of the mean of √m over directions and over the edge's bands, a polar phonon's energy from the edge.", "A band edge's k is in the reciprocal vectors of the cell that is given.", "The gap at 300 K is the ground state's gap plus the shift, so it has that gap's error.", "The remaining notes are on the crystal's structure and ground state.", "The gap in r²SCAN is typically 20 to 30% too narrow, by our tests."], "caution": "Some of these results are doubtful; see the notes after them.", "values": {"slope_at_300_K_meV_per_K": -0.78, "zero_point_shift_meV": -522, "shift_at_300_K_meV": -644, "change_from_0_to_300_K_meV": -122, "band_gap_at_300_K_in_r²SCAN_eV": 2.55, "by_vibrations_at_a_fixed_lattice": {"slope_at_300_K_meV_per_K": -0.58, "zero_point_shift_meV": -457, "shift_at_300_K_meV": -544}, "by_thermal_expansion": {"slope_at_300_K_meV_per_K": -0.2, "zero_point_shift_meV": -66, "shift_at_300_K_meV": -101}, "valence_edge_at_a_fixed_lattice": {"at": "a point near k = (0.3, −0.13, 0.26)", "slope_at_300_K_meV_per_K": 0.35, "zero_point_shift_meV": 311, "shift_at_300_K_meV": 365}, "conduction_edge_at_a_fixed_lattice": {"at": "Γ", "slope_at_300_K_meV_per_K": -0.23, "zero_point_shift_meV": -146, "shift_at_300_K_meV": -179}, "frohlich_coupling": {"hole": 4.1, "electron": 1.2}, "frohlich_binding_meV": {"hole": 300, "electron": 90}, "frohlich_mass_m_e": {"hole": 2.9, "electron": 0.26}, "mean_electronic_permittivity": 4.0, "mean_static_permittivity": 13.5, "mean_polar_phonon_meV": 72, "mean_phonon_meV": 49, "rms_displacement_along_one_axis_pm": {"O": {"0 K": 5.1, "300 K": 7.0}, "Zn": {"0 K": 4.1, "300 K": 7.6}, "Ge": {"0 K": 3.3, "300 K": 5.9}}, "volume_change_in_a_learned_potential_percent": {"0 K": 0.71, "300 K": 1.13}, "axes_change_at_300_K_in_a_learned_potential_percent": {"a": 0.42, "c": 0.29}}, "structure": {"cell": {"a": 4.966, "c": 13.853}, "sites": [["Zn", "6c", 0, 0, 0.1326], ["Ge", "6c", 0, 0, 0.3437], ["O", "18f", 0.015, 0.3766, 0.9237]], "relaxed_in": "r²SCAN", "starting_structure": "a calculated one from the Materials Project"}, "ground_state": {"method": "r²SCAN", "program": "our DFT code", "energy_above_hull_meV_per_atom": 16, "band_gap_eV": 3.19, "magnetic_order": "none"}, "notes_on_the_results": {"notes": ["A second learned potential, PET-MAD, gives its own expansion, likewise of a structure that it relaxed, which moves the gap by −65 meV at 0 K and −98 meV at 300 K, with a slope of −0.192 meV/K.", "Halving that mesh moves the shifts at 0 and 300 K by 22 and 15 meV, and the slope by 0.05 meV/K.", "The valence edge's shift was taken 0.08 Å⁻¹ from it, at the nearest point that the sums' meshes hold, which makes it less sure.", "In VASP's runs for the vibrations, the gap between the wave vectors of the ground state's edges is 3.16 eV before any shift.", "The remaining notes are on the crystal's structure and ground state.", "Learned potentials relaxed some other structures of this formula and put them higher, and DFT didn't calculate them, so one may still be lower."]}, "run_times": {"this_property": ["Our DFT code, r²SCAN single point, 8 runs (10 atoms): from 6 s (98 k-points) to 14 s (432 k-points) on 4 vCPUs, summing to 78 s.", "Our DFT code, r²SCAN DFPT permittivity and Born charges with their ground state (10 atoms, 98 k-points, 128-point k-mesh for the field's response in a reduced basis): 94 s on 16 vCPUs (Intel Xeon).", "The learned potential PET-OMAD, relaxation, and quasi-harmonic phonons in supercells (10-atom unit cell): 68 s on 4 vCPUs (Intel Xeon).", "Our DFT code, r²SCAN single point with band energies, 8 runs (10 atoms, 98 k-points): from 4 s to 8 s (both of those: bands at 42 k-points) on 4 vCPUs, summing to 48 s.", "The learned potential PET-MAD, relaxation, and quasi-harmonic phonons in supercells (10-atom unit cell): 76 s on 4 vCPUs (AMD EPYC)."]}}